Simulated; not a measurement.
{"fragment": "Ti(CH3)2Cl2", "formula": "TiC2H6Cl2", "face": "Al₃Ti(110)", "about": "Part of a network of reactions for the thermal atomic layer deposition of Al3Ti on itself. The slab was cut from the crystal at rev-vdW-DF2's lattice (a = 3.833, c = 8.610 Å), and is 8.1 Å thick, with its lowest 57% of atoms held and Al outermost. In rev-vdW-DF2 it had the lowest surface energy of 23 endings of 9 low-index faces that aren't polar, each in its smallest cell, at chemical potentials midway between those of the film's equilibria with its two neighbouring solids. In rev-vdW-DF2's tests of this slab with Cl, CO and an adatom, a finer k-mesh than the energies' moved an energy of adsorption by up to 0.03 eV (1.9%), a wider cell (where the site was the same) by 0.007 eV (0.5%), and more held layers by 0.07 eV (4.5%), where the percentages are of those energies' mean size.", "method": "Plane-wave PAW DFT. rev-vdW-DF2 made the structures and vibrations, from starts that learned potentials proposed, and r²SCAN+rVV10, optB88-vdW and RPBE are single points on those structures. optB88-vdW is close kin to rev-vdW-DF2, so their agreement shows little, and RPBE has no dispersion, so it binds large fragments too weakly. A star marks what is adsorbed. Each fragment is alone in its cell on a clean face, where a film that grows is crowded and rough. Energies are electronic, with no zero-point energy unless they say so. The slab is Al66Ti18, with its lowest 48 atoms held, in a cell of 1.40 nm² by 25 Å, with a dipole correction. Its k-mesh is 2×2 shifted for structures and 3×3 shifted for energies, which are extrapolated from a Gaussian smearing of 0.2 eV. Each energy had a search for lower electronic states. rev-vdW-DF2's also tested for a magnet, and the other methods have spin only where it found one. Free molecules and solids were relaxed in rev-vdW-DF2 too, in cells and meshes of their own, and each method has one cutoff for them and the slab. Atoms count as bonded within 1.22 times the sum of their covalent radii plus 0.1 Å, and hollows of different stacking aren't told apart. Wavenumbers are with the slab held still, so by the reduced mass the stretch of a bond to one of its atoms is too low, by up to about half where that atom is much the lighter.", "search": "The learned potential PET-MAD relaxed 112 starts, which were made by docking it at random sites. It then tried 96 changes to the lowest. Another learned potential relaxed 144 more starts. DFT relaxed 2 of the proposed structures.", "known_errors": ["Against 9 binding energies of H, O and small molecules on Ru, Rh and Ir, derived from measurements, the mean absolute error was 0.33 eV (29% of the mean size) in rev-vdW-DF2, 0.49 (43%) in r²SCAN+rVV10, 0.33 (29%) in optB88-vdW and 0.29 (25%) in RPBE. In rev-vdW-DF2, all of them were too strong. RPBE's error is mostly that of NH₃ and two alkanes, which it binds too weakly or not at all. In rev-vdW-DF2, 7 differences between them of over 0.2 eV (0.61 on average) were 25% off, and 100% had the right sign. So rev-vdW-DF2 missed our pass mark (0.2 eV and 25%, with differences under 50% off and 85% right in sign). Trends between faces are barely tested. No measured case had a halogen, a precursor or a large ligand, or was on Mo or a compound.", "In all 26 whole reactions that were checked against tabulated enthalpies (of metal halides, carbonyls and RuO₄), all four methods put the way from the gaseous precursor to the film too far uphill, by a mean 1.6 to 1.9 eV a molecule (47% to 57% of the mean size). Their spread doesn't show this error, and how it's shared among the steps is unknown.", "A random 75 early fragments were searched again, about three times as hard and from another seed. In rev-vdW-DF2 that found a state over 0.1 eV lower (3% of a mean formation energy) in 6 of them, by at most 0.8 eV. The larger ones among them had had about 50 to 65 starts on PET-MAD, where later ones have 112."], "formation_energy_eV": {"reaction": "Ti(solid) + 2 CH4(g) + 2 HCl(g) → Ti(CH3)2Cl2* + 2 H2(g)", "rev-vdW-DF2": -3.16, "r²SCAN+rVV10": -3.41, "optB88-vdW": -3.36, "RPBE": -1.69, "range": "1.72 eV, 59% of their mean size (0.25 eV without RPBE)", "signs": "agree"}, "in_rev-vdW-DF2": {"bonded": "Ti to 4 Al and 1 Ti; C to 1 Al (×2); Cl to 1 Al (×2)", "bonds_to_the_slab_Å": {"Ti1–Ti(s)": [2.71], "Ti1–Al(s)": [2.75, 2.75, 3.01, 3.01], "C2–Al(s)": [2.14], "C6–Al(s)": [2.14], "Cl10–Al(s)": [2.38], "Cl11–Al(s)": [2.38]}, "own_bonds_Å": {"Ti1–C2": 2.35, "Ti1–C6": 2.35, "Ti1–Cl10": 2.45, "Ti1–Cl11": 2.45}, "bader_charge_e": -1.72, "bader_charges_e": {"Ti1": 1.18, "C2": -0.7, "C6": -0.7, "Cl10": -0.77, "Cl11": -0.77}, "work_function_eV": {"clean": 4.3, "with_it": 4.23}, "d_band_centre_of_the_bonded_atoms_when_clean_eV": 1.23, "largest_move_of_a_slab_atom_Å": 0.13, "poses_and_their_eV_above_it_on_the_structures_mesh": [["Ti to 4 Al and 1 Ti; C to 1 Al (×2); Cl to 1 Al (×2)", 0.0], ["Ti to 4 Al and 1 Ti; C to 1 Al (×2); Cl to 1 Al (×2)", 0.04]], "structure_Å": "Ti1 0.00 0.00 1.46; C2 1.53 -1.61 2.23; H3 1.41 -2.69 2.46; H4 1.02 -1.10 3.07; H5 2.59 -1.34 2.35; C6 -1.53 -1.61 2.23; H7 -1.01 -1.10 3.07; H8 -2.59 -1.34 2.35; H9 -1.42 -2.69 2.46; Cl10 -1.65 1.59 2.34; Cl11 1.65 1.59 2.33; Ti(s) 0.00 0.15 -1.25; Al(s) 1.39 2.29 0.08; Al(s) -1.40 -1.96 0.12; Al(s) -1.39 2.29 0.08; Al(s) 1.40 -1.96 0.12"}, "run_times": ["a search for a fragment's poses with the learned potential PET-MAD (95 atoms): 557 s on 16 vCPUs (AMD EPYC).", "relaxations with a learned potential, and not DFT (95 atoms): 34 s on one shared H100.", "rev-vdW-DF2 relaxation of a slab, 3 runs (84 to 95 atoms): 22 to 168 s each on 16 vCPUs (AMD EPYC).", "rev-vdW-DF2 single point on a slab, with a search for lower electronic states, 3 runs (84 to 95 atoms): 16 to 228 s each on 16 vCPUs (AMD EPYC).", "r²SCAN+rVV10 single point on a slab, with a search for lower electronic states, 2 runs (84 to 95 atoms): 87 to 94 s each on 16 vCPUs (AMD EPYC).", "optB88-vdW single point on a slab, with a search for lower electronic states, 2 runs (84 to 95 atoms): 23 to 55 s each on 16 vCPUs (AMD EPYC, Intel Xeon).", "RPBE single point on a slab, with a search for lower electronic states, 2 runs (84 to 95 atoms): 21 to 34 s each on 16 vCPUs (AMD EPYC).", "rev-vdW-DF2 force constants of an adsorbate by finite differences in the DFT code, 2 runs (95 atoms): 526 to 901 s each on 16 vCPUs (AMD EPYC, Intel Xeon)."]}